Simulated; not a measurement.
{"formula": "Cs4U3Si4O17", "space_group": "Cm", "property": "magnetic ordering temperature, exchange couplings and magnons", "method": {"name": "r²SCAN+U (U = 1 eV on uranium) fit to collinear orders' energies, with a classical Monte Carlo", "program": "The DFT code and UppASD 6.0.2", "known_error": "Our tests had too few crystals with such spins to give its error."}, "notes": ["These values belong to the calculated collinear order, which may well not be the real one, and another order would have others.", "The couplings are from the energies of collinear orders, with the relaxed crystal held. 12 runs were made, in cells of up to 56 atoms. The k-meshes have 12 to 24 points.", "The Curie–Weiss temperature is much rougher than an ordering temperature, and can have the wrong sign where couplings compete.", "With a U the couplings and magnons may still be too strong. Classical spins order too low, which can hide that in the temperature.", "An element's sites are numbered as they come in the structure.", "The remaining notes are on the crystal's structure and ground state.", "The ground state's moments on uranium are the spins alone, without the orbital moments that spin–orbit coupling brings. The real moments on uranium, and their order, may be quite different, or they may vanish.", "In our tests on UO₂, CeO₂ and CeF₃, the gap in r²SCAN+U was about 1 to 3 eV too narrow (against the measured gaps in Chen and Kaltsoyannis, J. Phys. Chem. C 126, 11426, 2022; Lukens et al., Chemical Science, 2023; and Itoh et al., Journal of Luminescence, 2009).", "With spin–orbit coupling a gap in r²SCAN+U is usually too narrow, so it needn't be nearer the real one than the gap without.", "r²SCAN+U can choose the wrong magnetic order, or give one to a crystal that really has none.", "With a U, an order of the f orbitals can distort a crystal far more than it really does."], "caution": "Some of these results are doubtful; see the notes after them.", "values": {"curie_temperature_K": null}, "structure": {"cell": {"a": 11.616, "b": 7.567, "c": 11.966, "beta": 107.44}, "sites": [["Cs", "2a", 0, 0, 0], ["Cs", "2a", 0.0304, 0, 0.5941], ["Cs", "2a", 0.3283, 0, 0.4366], ["Cs", "2a", 0.3634, 0, 0.0348], ["U", "2a", 0.6297, 0, 0.8283], ["U", "2a", 0.6808, 0, 0.5176], ["U", "2a", 0.7306, 0, 0.204], ["Si", "4b", 0.019, 0.2068, 0.2846], ["Si", "4b", 0.3406, 0.2058, 0.7505], ["O", "2a", 0.0639, 0, 0.3053], ["O", "2a", 0.2934, 0, 0.7332], ["O", "2a", 0.587, 0, 0.6443], ["O", "2a", 0.6737, 0, 0.003], ["O", "2a", 0.7751, 0, 0.4028], ["O", "4b", 0.0564, 0.2982, 0.4136], ["O", "4b", 0.0893, 0.2963, 0.2003], ["O", "4b", 0.2721, 0.2998, 0.8352], ["O", "4b", 0.3034, 0.2957, 0.6217], ["O", "4b", 0.3742, 0.2915, 0.2213], ["O", "4b", 0.4858, 0.2043, 0.813]], "relaxed_in": "r²SCAN+U (U = 1 eV on uranium)", "starting_structure": "a measured one from the Crystallography Open Database"}, "ground_state": {"method": "r²SCAN+U", "program": "dft", "energy_above_hull_meV_per_atom": 0, "magnetic_order": "ferromagnetic", "kind_of_order_is_decided_in_this_method": false}, "notes_on_the_results": {"notes": ["Because of the f moments of U, none of the figures below is given as a value.", "They are fitted to E = −Σ J e·e over pairs of unit vectors, so a positive J favours parallel spins. There are 7 couplings, out to 6.9 Å, which take in those of longer bonds. Of the couplings, 1 is too small to tell from none, and taken as none. The fit misses the energies by 0.00 meV per spin, where those energies span 7.2 meV per spin. The spins are U2 1.0, U1 1.0 and U3 2.0 μB, by the orders' net moments. Spin–orbit coupling is left out, and the functional describes the f moments of U badly, so what follows may be far from the truth.", "The chief couplings in meV, each with the first atom's number of such neighbours: U2–U1 −3.11 (1 at 3.94 Å), −0.01 (2 at 6.61 Å); U2–U3 +6.10 (1 at 3.96 Å); U1–U3 +4.56 (1 at 4.29 Å); U2–U2 −0.03 (4 at 6.93 Å); U1–U1 −0.04 (4 at 6.93 Å).", "All of one atom's couplings add up to: U2 +2.86, U1 +1.29, U3 +10.7 meV.", "Cooled in UppASD, the model ends in another collinear order, 2.2 meV per spin below this order. That gain is 46.7% of the cooled state's energy. In that state the U2–U1 pairs at 3.94 Å that are parallel in this order have a mean cosine of −1.00, and the U1–U1 pairs at 6.93 Å that are parallel in this order have a mean cosine of −1.00.", "In a classical Monte Carlo (UppASD) the cooled state orders at 4.7 K, against 36 K in mean field. That state isn't the collinear order that was calculated. Its couplings of over a twentieth of the strongest join the spins only into chains. The Monte Carlo's figure then rests on what little holds the order together, and on the shape of the sample that was simulated, so it isn't given as a value. Whether and where the real crystal orders would also depend on quantum fluctuations and on the anisotropy, which is left out. The Curie–Weiss temperature is +23 K.", "With the same couplings, quantum spins that all had one S would have mean-field and Curie–Weiss temperatures (S + 1)/S times as large as these classical ones. But the model's moments differ in size, and if the real spins do too, no such factor holds.", "The remaining notes are on the crystal's structure and ground state.", "The crystal's relaxation began in space group C2/m with 28 atoms in the primitive cell, and didn't keep that symmetry.", "The magnetic order is undecided, since an order that lay near or below parallel spins in rougher runs has no final run on this structure."]}, "run_times": {"this_property": ["r²SCAN+U single point, 12 runs (spin-polarised): from 47 s (28 atoms, 24 k-points) to 2.5 min (56 atoms, 12 k-points) on 16 vCPUs (AMD EPYC), summing to 18 min.", "UppASD, classical Heisenberg Monte Carlo temperature scan with the model's ground state (3 spins and 9 couplings per cell, supercells of some thousands of spins): 17 s on 16 vCPUs (Intel Xeon).", "Together these used 4.8 vCPU-hours."]}}